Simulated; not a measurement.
{"formula": "BiSnBS4", "space_group": "P2_1", "property": "lattice thermal conductivity", "of": {"temperature_K": 600}, "method": {"name": "the phonons' Boltzmann equation with three-phonon, four-phonon and isotope scattering, and wave-like tunnelling between branches, on forces from r²SCAN+rVV10", "program": "The DFT code, phono3py 4.13 and FourPhonon 1.3, with our own scripts for the force constants", "known_error": "In our tests near 300 K, some in PBEsol, crystals that were too anharmonic for this method or had imaginary modes came out at 0.3 to 4 times the measured value."}, "notes": ["The crystal is taken as perfectly ordered, and any mixing of its elements on one kind of site, as in a solid solution, would usually lower the conductivity, and greatly if their masses differ widely.", "Wavevectors q are in the reciprocal axes of the conventional cell.", "The vibrations are calculated without spin–orbit coupling, which can shift them with such heavy atoms.", "The remaining notes are on the crystal's structure and ground state.", "Without spin–orbit coupling, the gap in r²SCAN+rVV10 of a compound of Pb, Bi or Po can be far wider than the real one, as it is in PbTe and Bi₂Te₃.", "With spin–orbit coupling a gap in r²SCAN+rVV10 is usually too narrow, so it needn't be nearer the real one than the gap without."], "caution": "Some of these results are doubtful; see the notes after them.", "values": {"conductivity_W_per_m_K": null}, "structure": {"cell": {"a": 5.979, "b": 6.267, "c": 9.124, "beta": 107.63}, "sites": [["Bi", "2a", 0.1919, 0, 0.355], ["Sn", "2a", 0.2301, 0.0724, 0.9426], ["B", "2a", 0.3468, 0.4963, 0.3032], ["S", "2a", 0.0651, 0.4929, 0.3398], ["S", "2a", 0.0967, 0.4801, 0.9218], ["S", "2a", 0.4931, 0.251, 0.2826], ["S", "2a", 0.5035, 0.7403, 0.2988]], "relaxed_in": "r²SCAN+rVV10", "starting_structure": "a guess, made by putting other elements into another crystal's structure, and relaxing or resizing it with learned potentials"}, "ground_state": {"method": "r²SCAN+rVV10", "program": "dft", "energy_above_hull_meV_per_atom": 0, "magnetic_order": "none"}, "notes_on_the_results": {"notes": ["The conductivity isn't settled, since at 600 K the calculated widths of its phonons are on average 10.0% of their frequencies, and we trust this perturbation theory only up to 8%. Without four-phonon scattering, whose calculated rates are unsure once they are so high, the mean width would be 5.3%. The fitted force constants give no imaginary phonon.", "Much of the heat would pass by tunnelling between modes, which this method overestimates in a crystal of weakly bound layers, chains or molecules. The solution itself came to 0.48 W/(m K), as a mean over directions. That and the figures below may be far off, and count as no values. In our tests, crystals that were too anharmonic mostly came out at 0.4 to 0.9 times their measured conductivities, but CuI at 4 times. The force constants were fitted to the forces in 142 randomly displaced supercells, with Born charges found by perturbation theory with r²SCAN.", "By direction, the solution came to 0.39 W/(m K) along a, 0.76 along b and 0.30 along c, and its principal values are 0.29, 0.39 and 0.76. The lowest lies 5° from the normal to a and b. The lowest isn't settled, since much of it is tunnelling between modes, which this method overestimates across weakly bound layers or chains. The middle principal value, 0.39, may be too high, since 42% of it is tunnelling between modes, which this method overestimates across weakly bound chains or molecules.", "The heat capacity is 1.69 MJ/(m³ K). In displacements as large as classical thermal motion's, the cubic forces are 25% of the harmonic ones. The strongest bonds set that figure, which says little of a loosely held atom. Over all the modes, most of which carry little heat, the phonons' widths are on average 10.0% of their frequencies, and would be 5.3% without four-phonon scattering. Four-phonon collisions make 27% of the scattering of those that carry the heat.", "Half of the heat is carried by phonons below 27 cm⁻¹, and nine tenths below 234, in a spectrum that reaches 893 and whose widest gap runs from 467 to 858. Half is carried by free paths of over 6.3 nm, in modes that hold 0.65% of the heat capacity. Half is carried by phonons that are faster than 1.6 km/s, and half by those that live longer than 3.6 ps. These medians follow whichever modes still carry the heat, so more scattering can raise them.", "By frequency, in steps of 50 cm⁻¹ from zero, the shares of the heat are 78, 6, 3, 1, 3, 3 and 5%, with 1% above 350. By branch, counted from the lowest at each wavevector, the first 6 carry 25, 27, 21, 3, 2 and 1%, and the other 36 together 20%.", "These are the 8 modes with the largest shares of the heat on this mesh of 567 wavevectors, each with its number of equivalent wavevectors, its frequency, speed and lifetime, and their joint share: branch 3 at q = (1/9, 0, 0), ×2, 18 cm⁻¹, 2.5 km/s, 19 ps, 3.6%; branch 3 at q = (0, 1/9, 1/7), ×4, 26 cm⁻¹, 3.5 km/s, 5.3 ps, 3.2%; branch 3 at q = (1/9, 1/9, 0), ×4, 27 cm⁻¹, 3.4 km/s, 5.3 ps, 3.0%; branch 2 at q = (1/9, 1/9, 0), ×4, 19 cm⁻¹, 2.0 km/s, 11 ps, 2.2%; branch 2 at q = (0, 0, 1/7), ×2, 9 cm⁻¹, 2.0 km/s, 22 ps, 2.1%; branch 3 at q = (0, 1/9, 0), ×2, 26 cm⁻¹, 3.8 km/s, 5.1 ps, 2.1%; branch 3 at q = (0, 0, 1/7), ×2, 16 cm⁻¹, 2.9 km/s, 8.4 ps, 1.7%; branch 1 at q = (0, 1/9, 0), ×2, 7 cm⁻¹, 1.5 km/s, 26 ps, 1.7%. The modes nearest Γ also stand for the longer waves that the mesh misses, so their shares, and those of the lowest frequencies, depend on the mesh. The four-phonon rates are sampled at random, so the lifetime and share of a mode that is scattered mostly that way can be far off.", "It would be 30% higher without four-phonon scattering, the same with one isotope of each element, and 1% lower by relaxation times, which treat every collision as resisting the flow. Tunnelling between modes gives 39% of it, or 0.19 W/(m K), which is left out of the shares of the heat above. Our own correction for the longest sound waves, which phono3py's mesh samples poorly, gives 9% of the conductivity. In grains of 100 nm, whose walls scatter every phonon, it is 0.45 W/(m K), or 94% as much. That includes 0.19 W/(m K) of tunnelling, which was calculated again with the walls' scattering added to the modes' widths. Of the heat in those grains, tunnelling aside, half is carried below 28 cm⁻¹ and nine tenths below 250, and the lowest three branches carry 70%. Tunnelling isn't calculated again for the mean values without four-phonon scattering and with one isotope of each element, but is held at 0.19 W/(m K).", "By the fitted force constants, the lowest optical mode at Γ is 34 cm⁻¹, moving the atoms mostly along b, with 81% of its kinetic energy on Bi and 14% on S; and the lowest mode of the waves that double the cell, at q = (0, 0, 1/2), is 15 cm⁻¹, moving the atoms mostly along b, with 41% of its kinetic energy on Bi, 30% on Sn and 27% on S. Under 40 cm⁻¹ the fit can be off by tens of cm⁻¹, and can hide a weak instability. A mode can be low because its atoms are heavy, so these shares needn't show which atom is held most loosely.", "At 600 K its phonons are strongly damped. Heat then also shifts their frequencies, which is left out, and can change the value by a third or more.", "A separate calculation of its harmonic spectrum, by frozen waves, found no imaginary mode at its own wavevectors."]}, "run_times": {"this_property": ["Drawing of randomly displaced supercells: 2 s on 4 vCPUs (AMD EPYC).", "r²SCAN+rVV10 single point, 146 runs: from 7 s (42 atoms, 2×2×2 k-mesh) to 23 s (70 atoms, 2×2×2 k-mesh) on 16 vCPUs, summing to 30 min.", "r²SCAN DFPT permittivity and Born charges with their ground state (14 atoms, 60 k-points, further k-points of its own for the field's response): 46 s on 16 vCPUs (AMD EPYC).", "phono3py and FourPhonon, phonon Boltzmann transport with three-phonon scattering and randomly sampled four-phonon processes, after a fit of force constants to given forces (14 atoms, 567 three-phonon q-points): 11 min on 16 vCPUs (AMD EPYC).", "Together these used 11 vCPU-hours."]}}